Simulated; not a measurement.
{"material": "amorphous SiO₂/largely crystalline HfO₂ with an oxide layer of Pr, at 10.9×10¹⁴ cations/cm²", "family": "thinner and thicker dipole layers between amorphous silica and largely crystalline hafnia", "design": {"dopant": "Pr", "codopant": null, "share": 50, "cations": 12}, "added_cations_1e14_per_cm2": {"Pr": 10.88}, "method": "Learned potentials made this structure. NEP89 quenched the two films, and PET-MAD relaxed them, and then, with every mass set to 25 u, melted the middle of the stack at 5000 K, held it at 3200 K for 4.5 ps, cooled it to 1400 K in 9 ps and then to 100 K, and relaxed it. r²SCAN in our DFT code at 500 eV (PAW, Γ point, dipole correction) then relaxed it for up to 12 steps, towards 0.12 eV/Å. Atoms tagged 0 stayed where the potentials put them, and those tagged 2 moved as one body. The undoped stacks' and crystalline oxides' values were calculated beforehand in our DFT code, with the same PAW files. A threshold shift is the vacuum step of a blank, which is the same stack with a layer of HfO₂, less this stack's. The learned potential is poor for open 4f shells, so it melted La in place of Pr, and only the DFT relaxation tells the two apart. There Pr is trivalent, with its 4f electrons held in the core, so their levels are left out of the gap. The blank's layer has as many cations as this one. What HSE06 adds to the blank is taken from a blank with eight. No cell was tested for whether bonds still join the silica to the hafnia.", "check_against_measurements": "At this dose the method failed its check. With La, Al and Y, mean shifts from the blank were 0.37 V off, where predicting no shift gives 0.29, though the three came out in the measured order. From the stack with no layer, which wasn't the check's zero, they were 0.20 V off. The measured values were interpolated or scaled from other doses, and the other elements and quantities are unchecked at this one. No measured shift was compared for Pr.", "limits": "There is no silicon channel, gate metal or fixed charge, and the layer was put at the interface by hand. The potentials have no explicit long-range electrostatics. PET-MAD's energies favour large dipoles more than r²SCAN's do, so it probably exaggerates differences between layers. The slab's free faces can set its gap. The melt's height is fixed by an assumed volume for each oxide, which the added thickness mostly repeats.", "note": "This is one small glass. Its step scatters from glass to glass by 0.6 to 1.2 V, depending on the layer, so only the mean of many is a prediction. A state's shares are as our DFT code divides it among the atoms, and another division would give other shares.", "caution": "Some of these results are doubtful; see the notes after them.", "zero_of_the_shifts": "The blank only adds HfO₂ to HfO₂, which should shift nothing, yet its vacuum step lies 0.41 ± 0.05 V from that of the stack with no layer, for an unknown cause. So the zero of these shifts is unsure by about that much, and those from the blank were mostly more negative than the measured ones.", "threshold_shift_of_all_cells_V": {"mean": -0.858, "standard_error": 0.08, "cells": 127, "mean_from_the_stack_with_no_layer": -0.445}, "left_out_of_the_mean_because": "the gap was under 0.2 eV", "r2SCAN": {"vacuum_step_hafnia_less_silica_eV": -1.636, "slab_gap_eV": 0.036, "highest_filled_state_shares": {"Si": 0.02, "O": 0.95, "Hf": 0.02, "Pr": 0.01}, "lowest_empty_state_shares": {"Si": 0.02, "O": 0.93, "Hf": 0.01, "Pr": 0.03}, "threshold_shift_V": -0.947, "largest_force_left_eV_per_angstrom": 0.443, "dopants": {"Pr": {"effective_coordination_number": 6.05, "oxygen_bond_angstrom": 2.442, "share_of_its_oxygens_on_Si": 0.48, "share_of_its_oxygens_on_Hf": 0.4}}, "Si_O_Si_bridges": 39, "oxygens_on_one_Si": 17, "O_O_bonds": 0}, "structure_from_the_learned_potentials": {"cell_angstrom": [10.5, 10.5, 31.0], "elements": "Si O O O O O Si O O O O O Si Si O Si O O O Si O O O Si O Si Si Si O O Si Si O Si Si Si O O O Si Si O Si O O Si O O O O O Si O Si O O O O Si O Si O Si O O O O O O O O O O O O O O O Hf Hf O O O O O Hf Hf Hf Hf O O O O O O O Hf O Hf Hf O Hf O Hf Hf O O O O O Hf O O O O O O Hf O O O Hf O O Hf Hf O Hf O O Hf O Hf Hf O Hf O O O O O O Hf Hf O Pr O O O Pr O Pr Pr O O O Pr O O O O Pr O O Pr Pr Pr Pr O Pr Pr O O O", "tags": "110111110011111110000100100001110110001000001000001010101010001011100111111222121221212111212211212222212221112112122112121111122212212211122211111111111111111111111111111111", "positions_angstrom": [[9.662, 1.026, 11.603], [0.28, 10.389, 12.013], [5.498, 1.942, 7.838], [6.218, 8.017, 11.292], [1.39, 0.976, 14.235], [3.821, 7.929, 9.824], [2.64, 6.879, 9.483], [6.677, 1.268, 14.888], [8.62, 5.064, 6.739], [3.021, 6.167, 8.045], [8.23, 0.373, 11.527], [3.052, 7.593, 15.643], [5.315, 8.566, 10.081], [9.444, 3.769, 13.05], [8.789, 9.808, 14.207], [1.983, 6.653, 14.894], [4.435, 6.764, 12.308], [2.45, 4.68, 5.836], [6.457, 4.384, 8.068], [3.416, 8.642, 6.3], [3.221, 0.674, 7.478], [8.224, 5.751, 9.328], [1.993, 8.897, 7.096], [6.089, 3.212, 7.016], [9.181, 6.961, 11.503], [8.752, 9.887, 7.361], [2.376, 6.126, 6.53], [6.188, 8.374, 7.851], [5.011, 3.895, 6.013], [3.762, 1.737, 9.946], [3.165, 5.778, 12.263], [4.21, 0.875, 11.248], [9.232, 0.253, 6.061], [8.353, 5.706, 10.975], [1.625, 10.488, 12.973], [0.744, 7.982, 7.622], [3.233, 3.182, 7.831], [9.786, 8.64, 7.533], [1.188, 7.593, 9.156], [7.53, 5.58, 7.855], [8.826, 3.444, 6.64], [0.48, 1.343, 7.679], [0.002, 1.269, 6.119], [3.533, 9.895, 5.269], [2.515, 5.877, 10.744], [3.462, 3.5, 6.232], [7.404, 2.807, 6.169], [4.726, 8.61, 7.233], [8.807, 0.345, 8.68], [3.287, 2.171, 5.325], [8.264, 2.285, 17.495], [3.953, 1.818, 8.38], [4.381, 10.449, 15.211], [2.821, 0.724, 5.872], [3.514, 4.271, 12.723], [9.991, 2.781, 5.712], [2.847, 0.48, 12.034], [9.069, 2.975, 8.182], [6.07, 6.756, 12.603], [6.768, 6.92, 7.433], [9.789, 1.638, 8.739], [0.836, 6.633, 6.692], [5.228, 1.236, 15.69], [7.237, 9.408, 7.187], [4.988, 10.082, 10.635], [10.238, 1.773, 10.261], [0.232, 4.354, 13.791], [3.229, 7.18, 5.619], [1.272, 0.677, 5.358], [6.863, 5.587, 11.689], [9.067, 4.334, 11.555], [5.245, 1.581, 12.226], [9.76, 3.575, 19.467], [8.849, 5.609, 22.115], [5.275, 7.97, 17.179], [10.094, 5.322, 25.682], [2.037, 5.328, 25.721], [7.605, 3.58, 23.913], [4.055, 1.601, 18.942], [0.889, 0.072, 25.301], [7.455, 9.511, 17.675], [10.132, 3.572, 23.724], [2.038, 8.822, 25.721], [2.139, 6.905, 20.825], [4.839, 5.334, 25.662], [9.869, 10.406, 21.475], [3.47, 8.827, 24.186], [9.344, 3.682, 21.363], [2.285, 4.746, 20.224], [5.494, 3.009, 19.359], [4.84, 1.833, 25.664], [3.506, 0.083, 20.176], [10.131, 7.074, 23.725], [4.88, 7.079, 23.704], [8.88, 0.138, 19.685], [4.705, 1.89, 21.771], [8.722, 5.33, 24.209], [4.294, 5.285, 19.85], [8.722, 1.83, 24.208], [0.89, 7.075, 25.303], [7.608, 7.082, 23.913], [6.13, 0.082, 25.296], [4.839, 8.831, 25.66], [2.153, 9.039, 20.235], [0.891, 3.574, 25.303], [2.351, 0.074, 23.903], [4.879, 3.577, 23.708], [0.753, 8.812, 21.748], [0.933, 0.3, 20.322], [3.586, 5.112, 22.113], [6.132, 3.581, 25.296], [9.542, 7.202, 20.196], [5.932, 0.146, 19.727], [7.279, 5.332, 25.726], [6.105, 5.848, 21.637], [2.354, 3.577, 23.906], [10.095, 8.83, 25.68], [7.645, 7.166, 21.275], [7.363, 3.708, 20.903], [2.041, 1.823, 25.72], [1.68, 5.322, 18.448], [6.132, 7.082, 25.293], [1.454, 8.636, 18.438], [10.335, 10.423, 16.919], [4.367, 6.93, 21.365], [5.917, 8.604, 18.894], [0.69, 4.802, 21.47], [3.471, 1.826, 24.189], [7.282, 1.833, 25.731], [7.604, 0.083, 23.914], [5.362, 3.842, 21.26], [7.279, 8.833, 25.726], [3.47, 5.329, 24.188], [4.954, 10.379, 21.558], [2.351, 7.077, 23.901], [8.722, 8.832, 24.207], [8.637, 8.81, 22.117], [9.173, 1.77, 22.06], [6.022, 8.513, 21.274], [4.878, 0.08, 23.707], [10.099, 1.824, 25.677], [10.13, 0.07, 23.722], [0.257, 6.827, 21.697], [7.398, 0.811, 18.457], [9.756, 2.141, 12.791], [0.512, 1.693, 18.437], [7.088, 7.082, 19.329], [2.278, 5.214, 15.662], [2.713, 1.071, 17.585], [9.657, 8.435, 18.052], [7.007, 7.804, 13.538], [0.082, 4.977, 16.688], [2.299, 9.786, 16.063], [5.504, 1.2, 17.334], [5.836, 5.192, 16.992], [2.046, 6.42, 13.282], [9.976, 8.121, 13.231], [3.592, 8.861, 22.079], [8.675, 6.22, 17.116], [4.078, 7.978, 19.556], [1.692, 9.05, 13.645], [7.332, 4.414, 18.451], [4.466, 2.625, 15.238], [5.869, 5.741, 14.015], [6.71, 10.092, 13.015], [5.91, 3.532, 13.526], [3.774, 6.176, 17.533], [9.226, 1.297, 15.293], [0.476, 2.796, 16.297], [6.815, 6.909, 15.783], [2.225, 3.156, 14.444], [2.628, 2.856, 19.679], [8.217, 3.707, 14.107], [0.451, 7.085, 15.309]]}, "structure_after_r2SCAN": {"cell_angstrom": [10.5, 10.5, 31.0], "elements": "Si O O O O O Si O O O O O Si Si O Si O O O Si O O O Si O Si Si Si O O Si Si O Si Si Si O O O Si Si O Si O O Si O O O O O Si O Si O O O O Si O Si O Si O O O O O O O O O O O O O O O Hf Hf O O O O O Hf Hf Hf Hf O O O O O O O Hf O Hf Hf O Hf O Hf Hf O O O O O Hf O O O O O O Hf O O O Hf O O Hf Hf O Hf O O Hf O Hf Hf O Hf O O O O O O Hf Hf O Pr O O O Pr O Pr Pr O O O Pr O O O O Pr O O Pr Pr Pr Pr O Pr Pr O O O", "tags": "110111110011111110000100100001110110001000001000001010101010001011100111111222121221212111212211212222212221112112122112121111122212212211122211111111111111111111111111111111", "positions_angstrom": [[9.87, 1.245, 11.695], [0.298, 10.427, 12.031], [5.498, 1.942, 7.838], [6.21, 7.969, 11.232], [1.668, 0.806, 14.143], [3.801, 7.958, 9.839], [2.642, 6.883, 9.458], [6.697, 1.257, 14.715], [8.62, 5.064, 6.739], [3.021, 6.167, 8.045], [8.359, 0.919, 12.02], [3.21, 7.455, 15.384], [5.308, 8.55, 10.034], [9.542, 3.89, 12.98], [8.738, 9.564, 14.257], [2.057, 6.539, 14.772], [4.489, 6.688, 12.277], [2.45, 4.68, 5.836], [6.457, 4.384, 8.068], [3.416, 8.642, 6.3], [3.221, 0.674, 7.478], [8.287, 5.773, 9.282], [1.993, 8.897, 7.096], [6.089, 3.212, 7.016], [9.182, 7.044, 11.425], [8.752, 9.887, 7.361], [2.376, 6.126, 6.53], [6.188, 8.374, 7.851], [5.011, 3.895, 6.013], [3.766, 1.731, 9.945], [3.208, 5.701, 12.177], [4.249, 0.818, 11.177], [9.232, 0.253, 6.061], [8.43, 5.75, 10.9], [1.73, 10.342, 12.858], [0.744, 7.982, 7.622], [3.233, 3.182, 7.831], [9.786, 8.64, 7.533], [1.192, 7.6, 9.164], [7.53, 5.58, 7.855], [8.826, 3.444, 6.64], [0.48, 1.343, 7.679], [0.002, 1.269, 6.119], [3.533, 9.895, 5.269], [2.583, 5.821, 10.671], [3.462, 3.5, 6.232], [7.404, 2.807, 6.169], [4.726, 8.61, 7.233], [8.807, 0.345, 8.68], [3.287, 2.171, 5.325], [8.261, 2.128, 17.121], [3.953, 1.818, 8.38], [4.578, 10.234, 14.866], [2.821, 0.724, 5.872], [3.574, 4.201, 12.646], [9.991, 2.781, 5.712], [2.911, 0.249, 11.858], [9.069, 2.975, 8.182], [6.145, 6.716, 12.487], [6.768, 6.92, 7.433], [9.789, 1.638, 8.739], [0.836, 6.633, 6.692], [5.235, 1.08, 15.472], [7.237, 9.408, 7.187], [5.138, 10.097, 10.562], [10.292, 1.812, 10.246], [0.038, 4.735, 13.9], [3.229, 7.18, 5.619], [1.272, 0.677, 5.358], [6.933, 5.556, 11.588], [9.211, 4.414, 11.474], [5.236, 1.523, 12.2], [9.777, 3.466, 19.065], [8.772, 5.51, 21.714], [5.137, 8.017, 16.945], [9.98, 5.231, 25.288], [1.923, 5.237, 25.327], [7.491, 3.489, 23.519], [4.0, 1.568, 18.626], [0.775, -0.018, 24.908], [7.469, 9.288, 17.361], [10.018, 3.481, 23.33], [1.924, 8.731, 25.327], [2.08, 6.819, 20.507], [4.725, 5.243, 25.269], [9.887, 10.314, 21.112], [3.356, 8.736, 23.793], [9.302, 3.586, 20.975], [2.203, 4.651, 19.915], [5.415, 3.026, 18.894], [4.726, 1.742, 25.271], [3.715, -0.159, 19.636], [10.017, 6.983, 23.331], [4.766, 6.988, 23.31], [9.106, 0.008, 19.193], [4.663, 1.814, 21.231], [8.608, 5.239, 23.815], [4.224, 5.138, 19.53], [8.608, 1.739, 23.815], [0.776, 6.984, 24.91], [7.493, 6.991, 23.52], [6.016, -0.009, 24.902], [4.725, 8.74, 25.267], [2.171, 8.957, 19.938], [0.777, 3.483, 24.91], [2.237, -0.017, 23.509], [4.765, 3.486, 23.314], [0.699, 8.718, 21.388], [1.074, 0.284, 20.12], [3.498, 4.996, 21.74], [6.018, 3.49, 24.902], [9.492, 7.117, 19.794], [6.223, 0.065, 19.557], [7.165, 5.241, 25.332], [6.039, 5.749, 21.306], [2.24, 3.486, 23.512], [9.98, 8.739, 25.287], [7.583, 7.057, 20.89], [7.338, 3.668, 20.415], [1.927, 1.732, 25.327], [1.631, 5.342, 18.185], [6.018, 6.991, 24.899], [1.485, 8.695, 18.091], [10.367, 10.301, 16.489], [4.294, 6.83, 21.067], [5.828, 8.56, 18.668], [0.607, 4.71, 21.131], [3.357, 1.736, 23.795], [7.168, 1.742, 25.337], [7.489, -0.008, 23.521], [5.322, 3.803, 20.84], [7.165, 8.742, 25.333], [3.356, 5.238, 23.795], [4.989, 10.312, 21.214], [2.237, 6.986, 23.508], [8.607, 8.742, 23.813], [8.58, 8.726, 21.703], [9.078, 1.671, 21.631], [5.95, 8.4, 20.926], [4.764, -0.011, 23.314], [9.985, 1.733, 25.283], [10.016, -0.021, 23.328], [0.178, 6.748, 21.331], [7.481, 0.593, 18.102], [10.38, 2.416, 12.758], [0.513, 1.53, 18.119], [6.965, 6.979, 18.961], [2.322, 5.087, 15.512], [2.715, 1.038, 17.23], [9.684, 8.277, 17.658], [7.084, 7.758, 13.447], [0.094, 4.896, 16.49], [2.376, 9.612, 15.854], [5.508, 0.973, 17.107], [5.824, 5.144, 16.649], [2.047, 6.304, 13.159], [10.048, 7.959, 13.267], [3.54, 8.818, 21.69], [8.666, 6.15, 16.799], [4.024, 7.777, 19.244], [1.724, 8.885, 13.48], [7.361, 4.236, 18.053], [4.398, 2.441, 15.064], [5.984, 5.715, 13.891], [6.684, 10.067, 12.938], [5.908, 3.423, 13.464], [3.803, 6.08, 17.299], [9.184, 1.314, 14.98], [0.426, 2.702, 15.96], [6.784, 7.043, 15.69], [2.158, 3.068, 14.256], [2.508, 2.76, 19.313], [8.244, 3.426, 13.836], [0.602, 7.11, 15.331]]}, "notes_on_the_results": {"known_limit": "Where our DFT code holds a lanthanide's 4f shell in the core, it uses pslibrary's PAW files with an added f projector. That projector was set by agreement with VASP, so a repeat in VASP isn't wholly independent. "}, "run_times": ["melt and quench of 2 cells with the learned potential PET-MAD, 64 runs (174 atoms): 2,315 to 6,805 s each on 4 vCPUs (AMD EPYC, Intel Xeon).", "r²SCAN relaxation in our DFT code, 128 runs (174 atoms): 188 to 1,014 s each on 16 vCPUs (AMD EPYC, Intel Xeon).", "HSE06 single point in our DFT code, 4 runs (174 atoms): 614 to 946 s each on 16 vCPUs (AMD EPYC, Intel Xeon)."]}